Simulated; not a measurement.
{"material": "amorphous Ga₂Ge₂O₇ on monolayer WSe₂", "family": "amorphous insulators on monolayer channels", "design": {"channel": "WSe2", "host": "Ga", "guest": "Ge", "share": 0.5, "nitrogen": 0}, "what": "one periodic stack of amorphous Ga₂Ge₂O₇ and monolayer WSe₂, with two interfaces", "formula": "Ga26W12Ge26H8O95Se24", "method": "A stack is periodic, with one perfect trigonal prismatic sheet of 12 formula units between the two faces of a film of the insulator. The film was melted and quenched alone by the learned potential PET-MAD, with every mass set to 25 u, and four hydrogens on each face, which extra anions balance (two H₂O in an oxide). Restraints kept it within 21 Å, the anions apart, and each hydrogen on an anion near its face. That potential, with D3's dispersion, laid the sheet on the film and set the stack's height. Then r²SCAN+rVV10 relaxed its atoms for up to about eight steps at Γ, and r²SCAN at one other k-point lined up the sheet and the film's middle by the potentials at their atoms. The insulator's edges are medians over 6 cells of the glass alone, which PET-MAD quenched and r²SCAN relaxed. They are from PBE0 with 1/ε∞ of exact exchange, in one snapshot of PET-MAD's zero-point and 300 K vibrations. The sheet is cut from the 2H crystal, as r²SCAN+rVV10 relaxes that. Its edges are the free sheet's in HSE06, each moved as spin–orbit coupling moves r²SCAN's. The code is our DFT code, but for the crystal, the spin–orbit shifts and the glass's ε∞, which are VASP's.", "check_against_measurements": {"summary": "This method failed its check, against 20 barriers for holes by photoemission on MoS₂ and WS₂ of one or more layers. A change of insulator was 1.31 eV off (root mean square), where 0.5 was allowed and predicting no change gives 1.28. The values were 1.0 eV off, and the worst, one each of TiO₂ and ZnO, 2.5 eV. Three changes of channel on silica were 0.95 eV off, against 0.57. Six conduction edges by internal photoemission were from 0.4 eV too low to 1.4 eV too high. These figures are from before hydrogen was tethered to the anions in the melt. The channel's gap, which the barrier for electrons subtracts, is unchecked, as are the density, the permittivity and the bonds.", "properties": {}}, "caveats": ["The barriers rest on the dipoles of the film's faces, which the potential and the assumed amount of hydrogen set, and the standard errors leave that out. The potential feels no long-range field, and nothing keeps a film unpolarised. So a stack's barriers are for the film's middle, between faces whose own can differ by 2 eV. An insulator that is grown on a sheet may meet it quite differently, and its screening of the sheet's gap isn't included.", "A stack has a gap if r²SCAN gives it over 0.3 eV at its one k-point. The others are averaged in, and the mean is unsound if they are the majority.", "By our own rule, a cell is partly crystallised if its cations' strongest Bragg peak is over half a perfect crystal's. Glassy ones have 0.15 to 0.4 of it, and some lie between.", "The hybrid's gaps of these glasses can miss those of real films by about 2 eV either way. Silica's is 9.9 eV against a measured 8.9 (Afanas'ev and Stesmans, 2000).", "The quick quench leaves defects in some films, such as molecules of water, or silicon with under four anions."], "this_stack": {"electron_barrier_ev": -0.932, "hole_barrier_ev": 4.871, "r2scan_gap_at_one_k_point_ev": 0.807}, "mean_of_all_stacks": {"electron_barrier_ev": -0.627, "hole_barrier_ev": 4.566, "percent_with_a_gap": 93.75}, "partly_crystallised": false, "strongest_bragg_peak_of_the_cations": 0.216, "closest_pair_across_without_hydrogen": {"atoms": "Se–O", "angstrom": 3.0}, "hydrogens_on_no_anion": 0, "oxygens_with_two_or_more_hydrogens": 1, "quench_ps": 15.0, "structure_from_learned_potential": {"lattice_angstrom": [[11.424, 0.0, 0.0], [-5.712, 9.894, 0.0], [0.0, 0.0, 26.625]], "sites_fractional": [["W", 0.165, 0.6843, 0.0551], ["Se", 0.8316, 0.3517, 0.9921], ["Se", 0.8313, 0.3505, 0.1172], ["W", 0.3321, 0.0178, 0.0542], ["Se", 0.9984, 0.6847, 0.9927], ["Se", 0.9986, 0.6849, 0.1177], ["W", 0.1655, 0.187, 0.0538], ["Se", 0.8318, 0.8506, 0.9926], ["Se", 0.832, 0.852, 0.1176], ["W", 0.332, 0.5191, 0.0549], ["Se", 0.9975, 0.1847, 0.9917], ["Se", 0.9987, 0.1856, 0.1165], ["W", 0.4975, 0.8503, 0.0551], ["Se", 0.1656, 0.5188, 0.9921], ["Se", 0.1647, 0.5177, 0.1175], ["W", 0.4991, 0.3518, 0.0545], ["Se", 0.1637, 0.0168, 0.993], ["Se", 0.1664, 0.0219, 0.1155], ["W", 0.6652, 0.6845, 0.0553], ["Se", 0.3336, 0.3541, 0.9921], ["Se", 0.332, 0.3518, 0.1168], ["W", 0.8313, 0.0178, 0.0548], ["Se", 0.4993, 0.6848, 0.9924], ["Se", 0.4984, 0.6848, 0.1178], ["W", 0.6645, 0.1845, 0.0546], ["Se", 0.3315, 0.8496, 0.9925], ["Se", 0.3312, 0.8521, 0.1175], ["W", 0.8322, 0.5178, 0.0552], ["Se", 0.4985, 0.1849, 0.9918], ["Se", 0.4972, 0.1841, 0.1165], ["W", 0.9979, 0.8508, 0.0552], ["Se", 0.6666, 0.5187, 0.9927], ["Se", 0.6649, 0.5172, 0.1177], ["W", 0.9984, 0.352, 0.0544], ["Se", 0.6643, 0.017, 0.9925], ["Se", 0.6644, 0.0177, 0.117], ["Ge", 0.4827, 0.1087, 0.5617], ["O", 0.6097, 0.2538, 0.222], ["Ge", 0.9276, 0.4279, 0.4515], ["O", 0.1049, 0.2975, 0.3598], ["O", 0.2864, 0.314, 0.7628], ["Ga", 0.4557, 0.6606, 0.6722], ["O", 0.6318, 0.0704, 0.8643], ["O", 0.7108, 0.8857, 0.2471], ["O", 0.6226, 0.6093, 0.2662], ["O", 0.3513, 0.9838, 0.8839], ["O", 0.2049, 0.5262, 0.8191], ["Ge", 0.2898, 0.8674, 0.4964], ["O", 0.8044, 0.3326, 0.3021], ["Ga", 0.3274, 0.6421, 0.5726], ["O", 0.6235, 0.9725, 0.3969], ["O", 0.7397, 0.5584, 0.7419], ["O", 0.9291, 0.4803, 0.3904], ["Ge", 0.2303, 0.1469, 0.7536], ["O", 0.3109, 0.2866, 0.5615], ["O", 0.1762, 0.0413, 0.3104], ["Ga", 0.3658, 0.3127, 0.4975], ["O", 0.1394, 0.835, 0.4687], ["Ge", 0.2225, 0.0184, 0.8668], ["O", 0.2468, 0.0522, 0.8021], ["Ge", 0.2374, 0.4564, 0.3434], ["Ga", 0.7732, 0.921, 0.6768], ["O", 0.9984, 0.8122, 0.7836], ["Ge", 0.8321, 0.0505, 0.2581], ["O", 0.7895, 0.1528, 0.7689], ["O", 0.316, 0.8514, 0.3423], ["Ge", 0.2389, 0.7172, 0.298], ["O", 0.2396, 0.1748, 0.2335], ["Ga", 0.0687, 0.7215, 0.743], ["O", 0.3577, 0.7359, 0.6327], ["O", 0.8119, 0.5743, 0.3259], ["O", 0.1713, 0.5485, 0.315], ["O", 0.7025, 0.6641, 0.5438], ["O", 0.2024, 0.4697, 0.5494], ["O", 0.8256, 0.0965, 0.6642], ["Ga", 0.4991, 0.9171, 0.637], ["O", 0.0716, 0.415, 0.4538], ["O", 0.5466, 0.0048, 0.5771], ["Ga", 0.5202, 0.4813, 0.3075], ["O", 0.6992, 0.326, 0.8079], ["Ge", 0.6717, 0.1647, 0.8079], ["O", 0.5747, 0.0528, 0.2966], ["O", 0.9623, 0.209, 0.523], ["Ge", 0.7782, 0.9836, 0.3733], ["O", 0.4538, 0.4984, 0.4847], ["O", 0.0384, 0.3059, 0.7414], ["O", 0.7357, 0.8213, 0.3555], ["Ga", 0.9614, 0.7298, 0.8504], ["O", 0.8755, 0.7652, 0.4483], ["O", 0.4542, 0.3536, 0.654], ["O", 0.5266, 0.6356, 0.8043], ["O", 0.6134, 0.3146, 0.7018], ["O", 0.1269, 0.0259, 0.4129], ["Ge", 0.459, 0.9495, 0.8485], ["O", 0.305, 0.2522, 0.3741], ["O", 0.3329, 0.1103, 0.7136], ["O", 0.599, 0.7312, 0.4504], ["Ge", 0.9123, 0.5297, 0.6518], ["O", 0.0238, 0.6167, 0.8709], ["Ga", 0.6689, 0.6676, 0.7656], ["O", 0.8502, 0.0935, 0.3228], ["O", 0.6949, 0.4923, 0.4688], ["Ga", 0.216, 0.9595, 0.366], ["Ge", 0.8891, 0.0544, 0.4907], ["O", 0.3507, 0.0313, 0.5184], ["O", 0.4812, 0.2971, 0.3068], ["O", 0.9525, 0.5566, 0.4934], ["O", 0.7911, 0.8561, 0.7456], ["O", 0.0136, 0.6867, 0.6789], ["Ge", 0.0785, 0.9916, 0.2533], ["O", 0.7702, 0.2846, 0.4667], ["Ga", 0.8803, 0.236, 0.7032], ["Ge", 0.6881, 0.1994, 0.2648], ["Ge", 0.9707, 0.7187, 0.3174], ["Ge", 0.5663, 0.6579, 0.5136], ["Ge", 0.1161, 0.3487, 0.505], ["O", 0.3281, 0.5833, 0.7258], ["O", 0.9765, 0.0643, 0.8173], ["O", 0.4124, 0.7866, 0.8395], ["O", 0.4253, 0.5572, 0.6094], ["Ga", 0.2918, 0.2329, 0.3009], ["Ga", 0.4921, 0.5678, 0.4166], ["O", 0.9781, 0.5496, 0.7757], ["Ge", 0.7897, 0.4218, 0.3515], ["Ge", 0.3374, 0.3778, 0.6164], ["O", 0.3511, 0.7552, 0.2479], ["Ga", 0.835, 0.6398, 0.4968], ["O", 0.7656, 0.5438, 0.6341], ["O", 0.3301, 0.4182, 0.2966], ["O", 0.3978, 0.1273, 0.6121], ["Ga", 0.37, 0.9722, 0.7363], ["O", 0.9535, 0.3336, 0.8449], ["O", 0.9875, 0.072, 0.2363], ["O", 0.5835, 0.6179, 0.6987], ["O", 0.0622, 0.7933, 0.3703], ["Ga", 0.046, 0.6311, 0.5526], ["O", 0.4965, 0.0433, 0.7886], ["Ge", 0.4723, 0.2745, 0.3804], ["Ga", 0.1319, 0.1925, 0.4048], ["O", 0.54, 0.5148, 0.8857], ["O", 0.5878, 0.847, 0.6738], ["Ga", 0.7355, 0.7742, 0.2888], ["Ga", 0.9636, 0.2144, 0.8021], ["O", 0.4027, 0.0842, 0.3781], ["Ga", 0.7906, 0.4349, 0.7557], ["O", 0.2022, 0.3375, 0.656], ["Ge", 0.6398, 0.3242, 0.4766], ["O", 0.9438, 0.7165, 0.5564], ["O", 0.2306, 0.7334, 0.5419], ["O", 0.4886, 0.0353, 0.683], ["O", 0.2683, 0.1755, 0.8946], ["O", 0.2476, 0.807, 0.7537], ["O", 0.9916, 0.5045, 0.6016], ["Ga", 0.3738, 0.6451, 0.7951], ["O", 0.9277, 0.8279, 0.2826], ["Ga", 0.2188, 0.3966, 0.7209], ["O", 0.0707, 0.0447, 0.7259], ["O", 0.7951, 0.1635, 0.2279], ["Ge", 0.0482, 0.5087, 0.8308], ["O", 0.1236, 0.9041, 0.2113], ["O", 0.3525, 0.5694, 0.3866], ["O", 0.4652, 0.264, 0.4534], ["Ge", 0.4701, 0.1965, 0.6695], ["O", 0.8651, 0.3934, 0.6958], ["Ga", 0.4936, 0.993, 0.3571], ["Ga", 0.6231, 0.484, 0.6836], ["O", 0.7196, 0.9674, 0.5027], ["O", 0.0006, 0.9948, 0.5055], ["Ga", 0.8196, 0.715, 0.6018], ["O", 0.7833, 0.6808, 0.8384], ["Ge", 0.9544, 0.9411, 0.7718], ["O", 0.0871, 0.7081, 0.2758], ["O", 0.4807, 0.7393, 0.5325], ["O", 0.0646, 0.8901, 0.8841], ["O", 0.5931, 0.272, 0.5394], ["O", 0.8509, 0.8568, 0.636], ["Ge", 0.032, 0.9023, 0.4591], ["O", 0.5463, 0.4746, 0.3768], ["O", 0.4065, 0.869, 0.4546], ["O", 0.2001, 0.2768, 0.4685], ["Ga", 0.5688, 0.8798, 0.4639], ["O", 0.9082, 0.0711, 0.4214], ["O", 0.6444, 0.3079, 0.3862], ["H", 0.2078, 0.2272, 0.2157], ["H", 0.1059, 0.8198, 0.2275], ["H", 0.4322, 0.8421, 0.2524], ["H", 0.5466, 0.2698, 0.241], ["H", 0.7117, 0.6206, 0.8617], ["H", 0.5204, 0.5546, 0.8557], ["H", 0.1944, 0.1934, 0.8929], ["H", 0.4911, 0.4186, 0.8803]]}, "structure_after_r2scan": {"lattice_angstrom": [[11.424, 0.0, 0.0], [-5.712, 9.894, 0.0], [0.0, 0.0, 26.625]], "sites_fractional": [["W", 0.1116, 0.7037, 0.0549], ["Se", 0.7782, 0.3707, 0.992], ["Se", 0.7793, 0.3702, 0.1178], ["W", 0.279, 0.0373, 0.0546], ["Se", 0.9444, 0.7031, 0.9921], ["Se", 0.9449, 0.7041, 0.1176], ["W", 0.1114, 0.2053, 0.0542], ["Se", 0.7777, 0.8699, 0.992], ["Se", 0.7791, 0.8711, 0.1178], ["W", 0.2788, 0.5381, 0.0551], ["Se", 0.9443, 0.2041, 0.9914], ["Se", 0.9454, 0.2043, 0.1172], ["W", 0.4449, 0.8697, 0.0549], ["Se", 0.1124, 0.5376, 0.992], ["Se", 0.1114, 0.5371, 0.1177], ["W", 0.4459, 0.3704, 0.0551], ["Se", 0.1111, 0.0374, 0.9924], ["Se", 0.1117, 0.0393, 0.1163], ["W", 0.6119, 0.7039, 0.0553], ["Se", 0.2803, 0.3724, 0.9923], ["Se", 0.2782, 0.3703, 0.1175], ["W", 0.7786, 0.0371, 0.0546], ["Se", 0.4457, 0.7035, 0.9921], ["Se", 0.4454, 0.7041, 0.1181], ["W", 0.6121, 0.2041, 0.0551], ["Se", 0.2777, 0.8691, 0.9923], ["Se", 0.2792, 0.8707, 0.1174], ["W", 0.7787, 0.5368, 0.0552], ["Se", 0.4466, 0.2045, 0.9922], ["Se", 0.4446, 0.2032, 0.1175], ["W", 0.9444, 0.8702, 0.0547], ["Se", 0.6127, 0.5374, 0.9929], ["Se", 0.6121, 0.537, 0.1182], ["W", 0.9452, 0.3706, 0.0545], ["Se", 0.6111, 0.0369, 0.9922], ["Se", 0.6119, 0.0367, 0.1175], ["Ge", 0.4999, 0.1049, 0.5608], ["O", 0.5951, 0.2212, 0.2195], ["Ge", 0.9425, 0.422, 0.4504], ["O", 0.1152, 0.295, 0.3619], ["O", 0.3043, 0.3143, 0.7623], ["Ga", 0.4716, 0.6576, 0.6722], ["O", 0.6497, 0.0683, 0.8638], ["O", 0.7199, 0.8832, 0.2502], ["O", 0.6341, 0.6056, 0.2679], ["O", 0.3714, 0.9888, 0.8831], ["O", 0.2199, 0.5229, 0.8164], ["Ge", 0.3008, 0.8615, 0.4966], ["O", 0.7962, 0.3277, 0.2998], ["Ga", 0.3407, 0.6379, 0.5729], ["O", 0.634, 0.9679, 0.3986], ["O", 0.7552, 0.5546, 0.7409], ["O", 0.9403, 0.4674, 0.3884], ["Ge", 0.2463, 0.1466, 0.7536], ["O", 0.3213, 0.2831, 0.5617], ["O", 0.1879, 0.0357, 0.31], ["Ga", 0.379, 0.3079, 0.4981], ["O", 0.1491, 0.83, 0.4706], ["Ge", 0.2405, 0.0207, 0.8659], ["O", 0.2685, 0.05, 0.8002], ["Ge", 0.2484, 0.4526, 0.3444], ["Ga", 0.7869, 0.917, 0.6767], ["O", 0.0147, 0.8118, 0.7829], ["Ge", 0.8416, 0.0488, 0.2596], ["O", 0.8064, 0.1523, 0.7689], ["O", 0.3229, 0.8455, 0.3446], ["Ge", 0.2475, 0.7124, 0.2993], ["O", 0.251, 0.1681, 0.2339], ["Ga", 0.0831, 0.72, 0.7426], ["O", 0.3715, 0.732, 0.6326], ["O", 0.8218, 0.5721, 0.3293], ["O", 0.1813, 0.5442, 0.3167], ["O", 0.7132, 0.6548, 0.5443], ["O", 0.2134, 0.4658, 0.5505], ["O", 0.8422, 0.0931, 0.6648], ["Ga", 0.5111, 0.9132, 0.6381], ["O", 0.0892, 0.4146, 0.4544], ["O", 0.561, 0.9996, 0.5777], ["Ga", 0.5303, 0.4759, 0.3081], ["O", 0.7134, 0.3238, 0.8072], ["Ge", 0.6873, 0.1629, 0.8078], ["O", 0.5813, 0.0421, 0.2991], ["O", 0.9753, 0.2061, 0.523], ["Ge", 0.7889, 0.9807, 0.374], ["O", 0.465, 0.4935, 0.4854], ["O", 0.0541, 0.3029, 0.7416], ["O", 0.7458, 0.8177, 0.3571], ["Ga", 0.9779, 0.73, 0.8508], ["O", 0.885, 0.7594, 0.4492], ["O", 0.4691, 0.3503, 0.6536], ["O", 0.5441, 0.6381, 0.8024], ["O", 0.629, 0.3103, 0.7008], ["O", 0.1375, 0.0213, 0.4135], ["Ge", 0.4762, 0.9485, 0.8492], ["O", 0.3124, 0.2451, 0.374], ["O", 0.3455, 0.1092, 0.7119], ["O", 0.6114, 0.7262, 0.4517], ["Ge", 0.9261, 0.5251, 0.6518], ["O", 0.0446, 0.62, 0.87], ["Ga", 0.687, 0.6647, 0.7655], ["O", 0.86, 0.0933, 0.3246], ["O", 0.7069, 0.4867, 0.4687], ["Ga", 0.2257, 0.9549, 0.3658], ["Ge", 0.901, 0.0506, 0.4912], ["O", 0.3644, 0.025, 0.5189], ["O", 0.4906, 0.2911, 0.3085], ["O", 0.9657, 0.551, 0.4922], ["O", 0.8077, 0.8523, 0.744], ["O", 0.0249, 0.6828, 0.6785], ["Ge", 0.0889, 0.9889, 0.2524], ["O", 0.7859, 0.279, 0.4656], ["Ga", 0.8956, 0.2324, 0.704], ["Ge", 0.6848, 0.1865, 0.2641], ["Ge", 0.9802, 0.7159, 0.3189], ["Ge", 0.5781, 0.6518, 0.5147], ["Ge", 0.1304, 0.3451, 0.5056], ["O", 0.3441, 0.5819, 0.725], ["O", 0.988, 0.0603, 0.8163], ["O", 0.423, 0.7846, 0.8387], ["O", 0.4395, 0.5535, 0.6089], ["Ga", 0.3009, 0.2277, 0.3006], ["Ga", 0.5052, 0.5644, 0.4172], ["O", 0.9945, 0.5486, 0.7752], ["Ge", 0.797, 0.416, 0.3518], ["Ge", 0.3514, 0.374, 0.6169], ["O", 0.3617, 0.7491, 0.2505], ["Ga", 0.8465, 0.6327, 0.497], ["O", 0.7786, 0.5372, 0.6334], ["O", 0.3403, 0.413, 0.2977], ["O", 0.4176, 0.1293, 0.6106], ["Ga", 0.3818, 0.9737, 0.7383], ["O", 0.969, 0.3348, 0.8444], ["O", 0.9989, 0.0728, 0.2398], ["O", 0.6005, 0.6156, 0.6976], ["O", 0.0708, 0.7901, 0.3723], ["Ga", 0.0579, 0.6238, 0.5518], ["O", 0.5136, 0.0401, 0.7881], ["Ge", 0.4794, 0.268, 0.3809], ["Ga", 0.1425, 0.1881, 0.4055], ["O", 0.5607, 0.4951, 0.8769], ["O", 0.6017, 0.8443, 0.674], ["Ga", 0.7472, 0.7712, 0.2899], ["Ga", 0.9811, 0.2143, 0.8033], ["O", 0.4125, 0.0792, 0.3793], ["Ga", 0.8087, 0.4341, 0.7563], ["O", 0.2168, 0.3353, 0.6564], ["Ge", 0.6533, 0.3179, 0.4725], ["O", 0.9561, 0.7092, 0.5564], ["O", 0.2426, 0.7268, 0.5416], ["O", 0.4991, 0.0314, 0.6832], ["O", 0.2787, 0.1818, 0.8863], ["O", 0.2623, 0.8038, 0.751], ["O", 0.0052, 0.4997, 0.6015], ["Ga", 0.3902, 0.645, 0.7948], ["O", 0.938, 0.825, 0.2842], ["Ga", 0.2337, 0.3957, 0.7214], ["O", 0.0869, 0.0442, 0.7255], ["O", 0.7999, 0.1579, 0.2296], ["Ge", 0.0662, 0.5095, 0.8308], ["O", 0.1283, 0.9003, 0.2093], ["O", 0.3655, 0.5656, 0.3874], ["O", 0.4744, 0.2588, 0.4534], ["Ge", 0.4852, 0.192, 0.6692], ["O", 0.8807, 0.3902, 0.6959], ["Ga", 0.5011, 0.9848, 0.3593], ["Ga", 0.6375, 0.4794, 0.6836], ["O", 0.7315, 0.9648, 0.5035], ["O", 0.0113, 0.9895, 0.5057], ["Ga", 0.8321, 0.7084, 0.6019], ["O", 0.7988, 0.6742, 0.8365], ["Ge", 0.97, 0.9397, 0.7712], ["O", 0.0965, 0.7051, 0.2778], ["O", 0.4947, 0.7359, 0.5331], ["O", 0.0825, 0.8918, 0.8825], ["O", 0.6086, 0.2644, 0.5358], ["O", 0.8585, 0.8522, 0.6332], ["Ge", 0.042, 0.8966, 0.459], ["O", 0.5547, 0.4675, 0.3776], ["O", 0.4177, 0.8624, 0.455], ["O", 0.2131, 0.2725, 0.4691], ["Ga", 0.5804, 0.8741, 0.465], ["O", 0.9199, 0.0678, 0.4222], ["O", 0.654, 0.3047, 0.3896], ["H", 0.2314, 0.2224, 0.2112], ["H", 0.1109, 0.8148, 0.224], ["H", 0.4388, 0.8399, 0.2523], ["H", 0.5313, 0.2396, 0.2366], ["H", 0.7256, 0.6075, 0.8582], ["H", 0.5315, 0.5365, 0.8507], ["H", 0.2169, 0.1776, 0.9121], ["H", 0.5018, 0.3986, 0.8743]]}, "definitions": "The barrier for holes is the channel's valence edge less the insulator's, and that for electrons is the insulator's conduction edge less the channel's. By our own rule, the glass's valence edge passes over one filled level for every 20 anions, which in oxides usually puts it 0.2 to 0.7 eV under the highest, and with nitrogen can put it further. Its conduction edge passes over up to as many empty levels that are spread over fewer than ten atoms.", "run_times": ["r²SCAN and HSE06 on the channel in our DFT code, 2 runs (3 to 12 atoms): 24 to 45 s each on 16 vCPUs (AMD EPYC, Intel Xeon).", "melt, quench and vibrations of the glass with PET-MAD, 6 runs (121 atoms): 2,580 to 3,208 s each on 4 vCPUs (AMD EPYC).", "r²SCAN relaxation of the glass in our DFT code, 6 runs (121 atoms): 182 to 1,149 s each on 16 vCPUs (AMD EPYC, Intel Xeon).", "levels of the glass in our DFT code, once with HSE06 and twice with dielectric-dependent PBE0, 6 runs (121 atoms): 630 to 1,525 s each on 16 vCPUs (AMD EPYC, Intel Xeon).", "melt and quench of the film with PET-MAD, 16 runs (155 atoms): 2,557 to 3,363 s each on 4 vCPUs (AMD EPYC).", "relaxation of the sheet on the film with PET-MAD and D3, 16 runs (191 atoms): 334 to 988 s each on 4 vCPUs (AMD EPYC).", "r²SCAN+rVV10 relaxation of the stack in our DFT code, 16 runs (191 atoms): 135 to 217 s each on 16 vCPUs (AMD EPYC, Intel Xeon)."]}